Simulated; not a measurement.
{"formula": "Mn3V2O8", "space_group": "Cmce", "property": "phonon spectrum", "method": {"name": "harmonic phonons by finite displacements in r²SCAN+U", "program": "The DFT code for the forces and phonopy 4.13 for the interpolation, with our own scripts for the force constants and sums", "known_error": "In our tests of r²SCAN on magnetic insulators, mostly with a U, the highest optical frequency at Γ, without any longitudinal shift, was typically 1% from the measured one and at worst 35% (17 crystals), and the entropy, which lacks the spins' part, up to 22% too low (4)."}, "notes": ["The force constants are from frozen waves at 6 distinct wavevectors, on a superlattice that is at least 12 Å across.", "The LO–TO splitting is from Born charges and ε∞ found by perturbation theory with PBEsol+U, on the crystal as relaxed in PBEsol+U, with a U of 3.9 eV on Mn and 2.4 eV on V, so the longitudinal modes and the highest frequency are less sure than the rest.", "The optical frequencies at Γ are without the shift of the longitudinal modes.", "The sums over the modes are given whether or not the crystal survives to each temperature, and leave out anharmonicity, thermal expansion and the spins' part.", "The forces are those of its calculated ferrimagnetic order at 0 K.", "An instability between the calculated wavevectors could be missed, as could a weak one to a uniform strain.", "The Debye temperature is that of a Debye spectrum with the same mean frequency, and can lie far from the usual one, which rests on the sound waves.", "The dispersion's lines are in the reciprocal axes of the conventional cell, and run from Γ up to the wave that doubles the primitive cell. A point with * is interpolated, which is least sure for the lowest branches, and can make a real mode imaginary. At ζ = 0 the longitudinal modes have their shift for that direction.", "Wavevectors q are in the reciprocal axes of the conventional cell. After ≡ comes the shortest equivalent one.", "The remaining notes are on the crystal's structure and ground state.", "A non-collinear magnetic order, of which none was calculated, may be lower.", "In our tests on oxides of divalent Mn or Ni, the gap in r²SCAN with a U was mostly too narrow, by up to 1.8 eV.", "r²SCAN+U can choose the wrong magnetic order, or give one to a crystal that really has none."], "caution": "The crystal's structure or ground state is in some doubt; see the notes after the results.", "structure": {"cell": {"a": 6.223, "b": 11.736, "c": 8.473}, "sites": [["Mn", "4a", 0, 0, 0], ["Mn", "8e", 0.25, 0.1365, 0.25], ["V", "8f", 0, 0.121, 0.6188], ["O", "8f", 0, 0.0018, 0.7499], ["O", "8f", 0, 0.2466, 0.7235], ["O", "16g", 0.2239, 0.1173, 0.5027]], "relaxed_in": "r²SCAN+U (U = 1.7 eV on Mn and 1 eV on V)", "starting_structure": "a measured one from the Crystallography Open Database"}, "values": {"has_imaginary_modes": false, "highest_frequency_cm-1": 894, "optical_frequencies_at_gamma_cm-1": [108, 110, 110, 112, 121, 123, 127, 133, 139, 142, 162, 162, 163, 171, 174, 179, 191, 193, 198, 199, 209, 210, 226, 234, 237, 239, 250, 250, 257, 269, 276, 280, 283, 284, 285, 298, 302, 302, 307, 314, 319, 321, 333, 333, 348, 349, 378, 384, 388, 392, 398, 407, 409, 412, 428, 432, 432, 438, 455, 658, 659, 668, 696, 768, 783, 784, 787, 787, 801, 807, 809, 812, 815, 827, 860], "highest_longitudinal_frequency_at_gamma_cm-1": 894, "frequencies_at_zone_boundary_cm-1": {"q = (0, 0, 1/2)": [62, 62, 67, 67, 108, 108, 118, 118, 120, 120, 130, 130, 148, 148, 162, 162, 166, 166, 178, 178, 201, 201, 206, 206, 237, 237, 241, 241, 244, 244, 264, 264, 266, 266, 285, 285, 287, 287, 294, 294, 300, 300, 318, 318, 346, 346, 347, 347, 351, 351, 390, 390, 397, 397, 409, 409, 424, 424, 426, 426, 446, 446, 665, 665, 703, 703, 777, 777, 792, 792, 799, 799, 803, 803, 818, 818, 869, 869], "q = (1, 0, 0) ≡ (0, 1, 0)": [72, 87, 91, 103, 104, 113, 117, 119, 127, 132, 134, 153, 154, 156, 158, 158, 163, 165, 179, 188, 189, 198, 204, 206, 214, 223, 234, 234, 238, 238, 243, 246, 255, 258, 284, 289, 297, 303, 304, 305, 310, 313, 314, 331, 343, 345, 349, 351, 357, 382, 383, 389, 390, 395, 400, 403, 411, 423, 428, 437, 449, 462, 651, 652, 675, 722, 759, 778, 780, 781, 791, 805, 808, 814, 814, 829, 843, 893], "q = (1, 0, 1/2) ≡ (0, 1, 1/2)": [88, 88, 97, 97, 105, 105, 114, 114, 129, 129, 138, 138, 143, 143, 163, 163, 180, 180, 185, 185, 200, 200, 204, 204, 222, 222, 229, 229, 238, 238, 244, 244, 248, 248, 283, 283, 288, 288, 312, 312, 317, 317, 332, 332, 337, 337, 347, 347, 362, 362, 383, 383, 389, 389, 416, 416, 423, 423, 441, 441, 451, 451, 662, 662, 682, 682, 770, 770, 771, 771, 800, 800, 809, 809, 818, 818, 876, 876], "q = (1/2, 1/2, 0)": [91, 91, 99, 99, 115, 115, 128, 128, 132, 132, 143, 143, 161, 161, 165, 165, 169, 169, 184, 184, 199, 199, 204, 204, 225, 225, 235, 235, 248, 248, 252, 252, 260, 260, 281, 281, 287, 287, 295, 295, 310, 310, 326, 326, 341, 341, 350, 350, 367, 367, 379, 379, 393, 393, 413, 413, 417, 417, 432, 432, 435, 435, 659, 659, 675, 675, 765, 765, 794, 794, 806, 806, 811, 811, 829, 829, 869, 869], "q = (1/2, 1/2, 1/2)": [92, 92, 102, 102, 116, 116, 116, 116, 132, 132, 144, 144, 162, 162, 168, 168, 170, 170, 179, 179, 204, 204, 208, 208, 224, 224, 225, 225, 243, 243, 260, 260, 267, 267, 270, 270, 291, 291, 300, 300, 301, 301, 322, 322, 342, 342, 349, 349, 369, 369, 381, 381, 393, 393, 410, 410, 422, 422, 433, 433, 441, 441, 663, 663, 668, 668, 779, 779, 780, 780, 807, 807, 811, 811, 827, 827, 867, 867]}, "dispersion_cm-1": {"(ζ, 0, 0)": {"ζ = 0": [0, 0, 0, 108, 110, 110, 112, 121, 123, 127, 133, 139, 142, 162, 162, 163, 174, 176, 179, 191, 193, 199, 209, 210, 226, 234, 237, 239, 249, 250, 250, 257, 269, 277, 280, 283, 284, 285, 302, 302, 307, 311, 314, 319, 321, 333, 333, 348, 358, 378, 384, 388, 392, 398, 409, 412, 420, 428, 431, 432, 438, 455, 658, 659, 668, 696, 768, 784, 787, 787, 801, 807, 809, 812, 815, 827, 860, 885], "ζ = 1/2*": [86, 93, 97, 100, 112, 113, 123, 125, 134, 140, 141, 149, 152, 157, 165, 167, 173, 175, 190, 192, 194, 196, 202, 203, 221, 225, 230, 235, 239, 244, 251, 261, 263, 269, 272, 281, 281, 294, 295, 296, 306, 315, 327, 329, 339, 342, 343, 358, 367, 368, 374, 379, 390, 396, 411, 413, 417, 421, 428, 433, 437, 438, 659, 663, 664, 679, 754, 778, 782, 805, 810, 810, 812, 812, 817, 829, 866, 873], "ζ = 1": [72, 87, 91, 103, 104, 113, 117, 119, 127, 132, 134, 153, 154, 156, 158, 158, 163, 165, 179, 188, 189, 198, 204, 206, 214, 223, 234, 234, 238, 238, 243, 246, 255, 258, 284, 289, 297, 303, 304, 305, 310, 313, 314, 331, 343, 345, 349, 351, 357, 382, 383, 389, 390, 395, 400, 403, 411, 423, 428, 437, 449, 462, 651, 652, 675, 722, 759, 778, 780, 781, 791, 805, 808, 814, 814, 829, 843, 893]}, "(0, ζ, 0)": {"ζ = 0": [0, 0, 0, 108, 110, 110, 112, 121, 123, 127, 134, 139, 142, 162, 162, 163, 171, 175, 179, 191, 193, 198, 206, 209, 210, 226, 234, 237, 239, 250, 257, 269, 275, 276, 280, 284, 285, 298, 302, 302, 307, 314, 315, 321, 327, 333, 333, 348, 349, 378, 384, 388, 393, 398, 407, 410, 412, 428, 431, 432, 438, 455, 658, 659, 696, 736, 768, 783, 784, 787, 787, 801, 809, 812, 815, 827, 837, 894], "ζ = 1/2*": [43, 47, 88, 106, 108, 109, 117, 127, 127, 131, 138, 142, 146, 151, 161, 161, 162, 167, 179, 182, 195, 198, 205, 207, 214, 229, 229, 234, 241, 244, 250, 261, 262, 271, 285, 286, 293, 296, 302, 306, 307, 312, 320, 328, 331, 332, 341, 350, 360, 382, 382, 384, 394, 400, 402, 408, 409, 425, 429, 435, 444, 459, 654, 656, 686, 730, 763, 780, 782, 784, 788, 805, 807, 814, 815, 828, 839, 894], "ζ = 1": [72, 87, 91, 103, 104, 113, 117, 119, 127, 132, 134, 153, 154, 156, 158, 158, 163, 165, 179, 188, 189, 198, 204, 206, 214, 223, 234, 234, 238, 238, 243, 246, 255, 258, 284, 289, 297, 303, 304, 305, 310, 313, 314, 331, 343, 345, 349, 351, 357, 382, 383, 389, 390, 395, 400, 403, 411, 423, 428, 437, 449, 462, 651, 652, 675, 722, 759, 778, 780, 781, 791, 805, 808, 814, 814, 829, 843, 893]}, "(0, 0, ζ)": {"ζ = 0": [0, 0, 0, 108, 110, 110, 112, 121, 123, 127, 133, 139, 142, 162, 162, 163, 171, 174, 179, 193, 195, 198, 199, 209, 210, 234, 237, 239, 250, 250, 257, 258, 270, 276, 280, 283, 284, 285, 298, 302, 303, 307, 319, 319, 321, 333, 348, 349, 361, 378, 384, 388, 392, 398, 407, 409, 412, 428, 431, 432, 438, 455, 658, 668, 696, 710, 768, 783, 787, 787, 800, 801, 807, 809, 815, 827, 860, 876], "ζ = 1/4*": [32, 35, 63, 90, 94, 108, 115, 118, 127, 127, 130, 143, 145, 151, 156, 167, 168, 174, 180, 190, 197, 198, 204, 207, 219, 234, 240, 240, 246, 252, 256, 258, 268, 276, 279, 285, 286, 287, 297, 297, 301, 302, 317, 320, 329, 341, 348, 351, 352, 365, 384, 394, 395, 400, 402, 413, 416, 425, 429, 431, 440, 453, 661, 667, 698, 708, 770, 784, 786, 790, 798, 801, 805, 807, 816, 823, 863, 874], "ζ = 1/2": [62, 62, 67, 67, 108, 108, 118, 118, 120, 120, 130, 130, 148, 148, 162, 162, 166, 166, 178, 178, 201, 201, 206, 206, 237, 237, 241, 241, 244, 244, 264, 264, 266, 266, 285, 285, 287, 287, 294, 294, 300, 300, 318, 318, 346, 346, 347, 347, 351, 351, 390, 390, 397, 397, 409, 409, 424, 424, 426, 426, 446, 446, 665, 665, 703, 703, 777, 777, 792, 792, 799, 799, 803, 803, 818, 818, 869, 869]}}, "density_of_states": {"bin_width_cm-1": 50, "percent_of_modes": [0, 4, 12, 12, 11, 12, 10, 9, 10, 1, 0, 0, 0, 5, 0, 6, 7, 2]}, "mean_frequency_cm-1": 364, "mean_frequency_by_element_cm-1": {"Mn": 186, "V": 406, "O": 421}, "debye_temperature_of_the_mean_frequency_K": 699, "widest_gap_cm-1": 188, "branch_groups": [{"branches": 62, "range_cm-1": [0, 462], "kinetic_energy_percent": {"O": 58, "Mn": 29, "V": 13}}, {"branches": 4, "range_cm-1": [650, 736], "kinetic_energy_percent": {"O": 68, "V": 32}}, {"branches": 12, "range_cm-1": [754, 894], "kinetic_energy_percent": {"O": 75, "V": 24}}], "zero_point_energy_meV_per_atom": 67.8, "vibrational_free_energy_meV_per_atom": {"50 K": 68, "100 K": 66, "200 K": 57, "298 K": 41, "600 K": -46, "1000 K": -215}, "vibrational_entropy_J_per_K_mol_atoms": {"50 K": 1.0, "100 K": 4.5, "200 K": 12.7, "298 K": 19.5, "600 K": 34.4, "1000 K": 46.5}, "isochoric_heat_capacity_J_per_K_mol_atoms": {"50 K": 2.6, "100 K": 8.1, "200 K": 15.4, "298 K": 19.0, "600 K": 23.0, "1000 K": 24.2}, "isochoric_specific_heat_at_298_K_J_per_g_K": 0.625, "mean_on_site_force_constant_N_per_m": {"Mn": 135, "V": 725, "O": 214}, "rms_displacement_along_one_axis_at_298_K_Å": {"Mn": 0.084, "V": 0.068, "O": 0.089}, "rms_displacement_along_one_axis_at_0_K_Å": {"Mn": 0.045, "V": 0.038, "O": 0.059}, "rms_displacement_by_axis_at_298_K_Å": {"Mn": {"a": 0.078, "b": 0.092, "c": 0.083}, "V": {"a": 0.072, "b": 0.065, "c": 0.067}, "O": {"a": 0.089, "b": 0.088, "c": 0.089}}}, "ground_state": {"method": "r²SCAN+U", "program": "dft", "energy_above_hull_meV_per_atom": 0, "magnetic_order": "ferrimagnetic", "kind_of_order_is_decided_in_this_method": false}, "notes_on_the_results": {"notes": ["The zone's boundary is listed only where a wave doubles the cell. The softest mode there has 49% of its kinetic energy on Mn, 29% on O and 22% on V, and moves the atoms mostly along b. Mn moves furthest.", "The remaining notes are on the crystal's structure and ground state.", "The magnetic order is undecided, since the lowest states are too close to rank with confidence.", "The gap depends on the order: in r²SCAN+U and on the same k-points, another state, with opposed spins and no net moment, has a gap that is 0.27 eV wider."]}, "run_times": {"this_property": ["r²SCAN+U single point, 105 runs (spin-polarised): from 72 s (26 atoms, 128 k-points) to 4.7 min (52 atoms, 64 k-points) on 16 vCPUs (AMD EPYC), summing to 4.4 h.", "PBEsol+U single point (26 atoms, 36 k-points, spin-polarised): 18 s on 4 vCPUs (AMD EPYC).", "PBEsol+U single point (26 atoms, 144 k-points, spin-polarised): 15 s on 16 vCPUs (AMD EPYC).", "PBEsol+U relaxation (26 atoms, 36 k-points, spin-polarised, 5 steps): 13 s on 16 vCPUs (AMD EPYC).", "PBEsol+U single point with band energies, 3 runs (26 atoms, 144 k-points, spin-polarised): from 15 s (bands at 10 k-points) to 23 s (bands at 58 k-points) on 16 vCPUs (AMD EPYC), summing to 55 s.", "PBEsol+U DFPT permittivity and Born charges with their ground state (26 atoms, 72 k-points, 288-point k-mesh for the field's response in a reduced basis, spin-polarised): 10 min on 16 vCPUs (AMD EPYC).", "phonopy, phonon spectrum and thermal properties from given force constants (26 atoms): 6 s on 4 vCPUs (AMD EPYC).", "phonopy, phonon density of states from given force constants (26 atoms): 3 s on 4 vCPUs (AMD EPYC).", "phonopy, phonon dispersion from given force constants (26 atoms): 1 s on 4 vCPUs (AMD EPYC).", "Together these used 74 vCPU-hours."]}}